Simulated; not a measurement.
{"formula": "La2RhTe", "space_group": "P2_1/m", "property": "orbital make-up of the electronic states", "method": {"name": "r²SCAN+rVV10, with Löwdin's projections of the states", "program": "our DFT code", "known_error": "In our tests on 61 crystals, our DFT code and VASP agreed within 0.05 eV on a centre and 1 point on a share nine times in ten, but another choice of orbitals often changes a share by 10 to 60% of itself, and typically moves a centre by 0.1 eV, or by 0.3 for an early metal's d and 0.7 for a metal's p."}, "notes": ["Our DFT code projects the states on free atoms' orbitals, made orthogonal by Löwdin's method, and our own script averages over energy, so counts and shares are approximate.", "A shell's centre is the mean energy of the middle 80% of its filled states, over all its element's atoms, and its marks are the means around their 10% and 90% points. Its count includes its share of the bonds, so a formally empty shell has one too.", "Energies are from the Fermi level, and states are counted down to −12 eV, or −17 for La 5d, Te 5s and Te 5p. A shell may have gaps between its marks, so its centre is a mean and needn't be a level. Weight in a distant band can pull a mark far out, and the centre too.", "Densities of states are of both spins, and are converged to about 5%, except beside narrow peaks and in dips. Those at the Fermi level are averaged over about 0.1 eV, so beside a steep edge they take in its tail.", "The rest of the states lies in shells that aren't named, such as most elements' outer s, or in no orbital, as between the atoms. Most metals' empty p shells aren't projected on, so their neighbours' counts and shares take in part of that weight.", "The d shell of La is wide enough to take in part of the neighbours' states, so its weight in the filled states and at the Fermi level can be too high.", "The f shell of La is empty in the free atom, so its count is mixed in from other states, and its weight in the filled states and at the Fermi level depends much on the projection.", "These states are calculated without spin–orbit coupling, which would split Te 5p."], "structure": {"cell": {"a": 6.271, "b": 4.296, "c": 8.747, "beta": 96.48}, "sites": [["La", "2e", 0.21, 0.25, 0.1249], ["La", "2e", 0.2849, 0.25, 0.7046], ["Rh", "2e", 0.6893, 0.25, 0.0729], ["Te", "2e", 0.7662, 0.25, 0.5889]], "relaxed_in": "r²SCAN+rVV10", "starting_structure": "a calculated one from the Alexandria database"}, "values": {"filled_shells": {"La 5d": {"electrons_per_atom": 2.0, "centre_eV": -2.56, "lower_mark_eV": -5.3, "upper_mark_eV": -0.5}, "La 4f": {"electrons_per_atom": 0.2, "centre_eV": -2.17, "lower_mark_eV": -3.4, "upper_mark_eV": -0.6}, "Rh 4d": {"electrons_per_atom": 8.3, "centre_eV": -2.53, "lower_mark_eV": -3.3, "upper_mark_eV": -1.8}, "Te 5s": {"electrons_per_atom": 1.6, "centre_eV": -11.6, "lower_mark_eV": -11.9, "upper_mark_eV": -11.1}, "Te 5p": {"electrons_per_atom": 4.4, "centre_eV": -3.31, "lower_mark_eV": -4.4, "upper_mark_eV": -2.0}}, "states_at_the_fermi_level_per_eV_per_atom": 0.47, "mean_states_per_eV_per_atom_in_ranges_from_the_fermi_level": {"−1.5 to 0 eV": 0.38, "−0.3 to 0 eV": 0.39, "0 to 0.3 eV": 0.59, "0 to 1.5 eV": 0.85}, "shares_at_the_fermi_level_percent": {"La 5d": 62, "Rh 4d": 8, "La 4f": 6, "Te 5p": 4, "the rest": 19}, "states_at_the_fermi_level_per_eV_per_atom_of_its_element": {"La 5d": 0.58, "La 4f": 0.059, "Rh 4d": 0.14, "Te 5s": 0.008, "Te 5p": 0.083}}, "ground_state": {"method": "r²SCAN+rVV10", "program": "our DFT code", "energy_above_hull_meV_per_atom": 61, "magnetic_order": "none"}, "notes_on_the_results": {"notes": ["Within 1.5 eV of the Fermi level the density of states, per eV and atom and averaged over about 0.1 eV, is highest (1.32) at the upper end of that range. Within 1.5 eV of the Fermi level it is lowest (0.044) at −0.85 eV."]}, "run_times": {"this_property": ["Our DFT code, r²SCAN+rVV10 single point with density of states (8 atoms, 192 k-points, 1,320-point k-mesh for the density of states): 40 s on 16 vCPUs (AMD EPYC)."]}}